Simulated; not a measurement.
{"material": "amorphous Al₃₆Zr₃₃Hf₃₁ oxide", "family": "amorphous high-κ oxides", "design": {"base": "Al", "second": "Zr", "second_percent": 33, "third": "Hf", "third_percent": 31, "fourth": null, "fourth_percent": 0, "nitrogen": 0}, "nominal_atomic_percent": {"Al": 12.77, "Hf": 10.99, "O": 64.54, "Zr": 11.7}, "method": "One cell of this glass, which learned potentials quenched from the melt and DFT then relaxed. One cell's values scatter about the glass's. Springs kept the hot anions from pairing. So fast a quench leaves more disorder than a real glass has, and the composition may really crystallise or unmix. VASP then calculated the cells in r²SCAN+rVV10 at one k-point, without spin. A cell counts as relaxed if no force is over 0.15 eV/Å. A learned potential proposes how the ions follow a strain or a field, and directions in which it slides are pinned. That can leave one cell's modulus a fifth too high. The moduli are Voigt's averages, an upper bound. Neighbours are counted within 1.32 times the cation's usual distance to its three nearest anions, and their means are over the cations. The mean bond length averages each kind of bond's median. The formation energy is from the elements' crystals and molecules, whose runs had their own cutoff and k-meshes, with no correction. The electrons' responses are plain r²SCAN's. The spectrum is of independent electrons on a finer mesh, with the empty bands raised by HSE06's shift. Tauc's line is fitted where α is 30,000 to 200,000 per cm, and no gap is given where it ends well below the cells' lowest transitions. The index is at 633 nm, from ε∞ in a finite field, with that spectrum's dispersion.", "check_against_measurements": {"summary": "Against measurements on dense films and bulk glasses of oxides and oxynitrides, this method's mean error, and its root-mean-square error in a change, were: density 1% low and 5% (45 cases); Young's modulus 18% low and 21% (29 cases); index 1% high and 3% (34 cases); dielectric constant κ 3% low and 37% (76 cases); Tauc gap 13% low and 23% (31 cases, and 1 with no value). Over amorphous materials of all sorts, they were 1% high and 2% for 50 bond lengths, and 1% high and 13% for 53 coordination numbers. No formation energy or thermal conductivity was compared.", "properties": {"density": {"bar": "met", "least_change_taken_as_resolved": "12%"}, "Young's modulus": {"bar": "missed, with an error in a change of 21% (23% among films), against a bar of 11% and 64% for predicting no change", "least_change_taken_as_resolved": "26%"}, "refractive index": {"bar": "missed, with an error in a change of 4.1% among films, against a bar of 3.5% and 19% for predicting no change", "least_change_taken_as_resolved": "7%"}, "dielectric constant κ": {"bar": "missed, with an error in a change of 37% (45% among films), against a bar of 15% and 90% for predicting no change", "least_change_taken_as_resolved": "57%"}, "Tauc gap": {"bar": "missed, with an error in a change of 23%, against a bar of 9% and 39% for predicting no change", "least_change_taken_as_resolved": "26%"}, "mean bond length": {"bar": "missed, with an error in a change of 2.7% among films, against a bar of 2% and 22% for predicting no change", "least_change_taken_as_resolved": "4%"}, "mean coordination number": {"bar": "missed, with an error in a change of 13% (15% among films), against a bar of 10% and 69% for predicting no change", "least_change_taken_as_resolved": "17%"}}}, "known_limit": "In the comparison with measurements, five of nine films with much La or Zr had a calculated κ of 1.6 to 1.8 times the measured one, though two of LaLuO₃ had a third too little. So a rise in κ that comes from adding either may not be real.", "atoms_in_the_cell": {"Al": 12, "Hf": 11, "O": 64, "Zr": 12}, "density_g_per_cm3": 6.247, "youngs_modulus_gpa": 138.352, "mean_coordination": 5.829, "mean_bond_length_angstrom": 2.035, "formation_energy_ev_per_atom": -3.527, "static_dielectric_constant": 16.062, "refractive_index": 2.017, "tauc_gap_ev": 5.382, "bulk_modulus_gpa": 119.239, "shear_modulus_gpa": 52.943, "electronic_dielectric_constant": 3.954, "hse06_gap_between_levels_at_gamma_ev": 5.182, "failures": [], "structure_from_the_learned_potential": {"cubic_cell_side_angstrom": 10.558, "positions_angstrom": {"Al": [[7.016, 2.764, 1.393], [6.405, 5.074, 9.516], [7.171, 9.273, 3.487], [2.589, 9.302, 9.099], [10.187, 8.502, 4.415], [7.414, 8.357, 6.347], [3.634, 5.008, 4.967], [8.218, 10.26, 8.29], [8.334, 4.05, 4.123], [6.712, 7.489, 0.617], [6.055, 5.355, 6.405], [8.501, 0.063, 0.768]], "Hf": [[9.19, 1.037, 3.46], [10.454, 3.205, 1.461], [5.232, 10.498, 0.959], [0.241, 10.006, 6.765], [5.503, 6.198, 2.955], [5.316, 7.881, 8.606], [0.524, 2.011, 8.99], [0.347, 3.418, 5.769], [3.655, 3.137, 1.873], [1.976, 0.346, 0.712], [1.827, 0.775, 4.238]], "O": [[5.627, 10.177, 2.839], [8.856, 9.298, 6.882], [10.302, 10.253, 4.655], [3.48, 7.83, 9.64], [6.827, 4.007, 0.246], [3.433, 1.715, 3.552], [9.993, 4.767, 4.419], [8.968, 2.53, 5.155], [4.744, 5.605, 9.001], [1.315, 2.19, 0.37], [3.822, 7.694, 6.976], [4.131, 4.655, 3.23], [2.066, 4.026, 4.841], [8.415, 2.929, 2.601], [1.705, 3.25, 8.045], [10.092, 5.167, 2.008], [7.296, 1.222, 8.082], [6.317, 8.779, 5.016], [5.989, 8.96, 10.503], [2.38, 6.514, 1.923], [5.14, 6.195, 4.991], [0.406, 2.122, 3.578], [6.56, 6.959, 7.009], [7.025, 1.071, 0.699], [1.871, 0.446, 9.203], [7.429, 0.486, 4.262], [6.024, 2.07, 5.958], [2.249, 5.704, 8.497], [0.598, 5.294, 6.67], [9.742, 3.286, 7.547], [0.307, 7.528, 3.119], [1.309, 10.334, 2.512], [9.702, 1.228, 1.296], [8.765, 9.644, 9.898], [4.353, 4.473, 6.513], [4.23, 9.883, 8.606], [1.215, 9.037, 0.08], [7.276, 4.403, 5.5], [4.25, 7.837, 3.233], [8.66, 7.304, 0.769], [2.507, 9.339, 4.492], [4.49, 0.007, 5.661], [0.401, 8.077, 5.872], [9.785, 6.801, 8.469], [1.402, 8.76, 7.923], [5.646, 2.55, 2.509], [4.503, 2.16, 8.425], [1.162, 1.248, 6.135], [6.784, 4.361, 7.924], [8.529, 9.834, 2.359], [0.839, 6.249, 10.388], [3.456, 9.49, 1.202], [3.491, 4.084, 0.062], [9.885, 0.598, 8.153], [1.737, 3.86, 2.174], [2.498, 6.487, 4.879], [3.812, 1.378, 0.781], [10.094, 3.594, 10.051], [5.151, 6.406, 1.0], [6.591, 9.365, 7.749], [6.861, 6.779, 9.579], [6.878, 7.75, 2.42], [8.527, 7.99, 4.375], [7.431, 5.327, 3.116]], "Zr": [[1.226, 5.412, 3.355], [3.053, 6.123, 10.538], [2.398, 8.436, 2.58], [4.328, 8.43, 5.17], [5.471, 1.248, 4.23], [7.751, 2.886, 6.925], [8.847, 6.691, 2.643], [1.811, 6.952, 6.794], [10.177, 7.848, 10.073], [5.318, 0.648, 7.48], [0.215, 5.089, 8.704], [3.652, 3.905, 8.37]]}}, "structure_relaxed_by_dft": {"cubic_cell_side_angstrom": 10.54, "positions_angstrom": {"Al": [[7.012, 2.759, 1.4], [6.397, 5.06, 9.498], [7.13, 9.293, 3.454], [2.586, 9.262, 9.132], [10.157, 8.491, 4.459], [7.436, 8.317, 6.247], [3.637, 5.003, 4.959], [8.185, 10.228, 8.266], [8.322, 4.04, 4.114], [6.728, 7.473, 0.606], [6.054, 5.341, 6.393], [8.504, 0.056, 0.781]], "Hf": [[9.205, 1.03, 3.472], [10.431, 3.222, 1.452], [5.216, 10.487, 0.887], [0.255, 9.978, 6.805], [5.499, 6.201, 2.945], [5.331, 7.862, 8.579], [0.501, 2.016, 8.959], [0.362, 3.391, 5.743], [3.653, 3.14, 1.871], [1.959, 0.381, 0.715], [1.855, 0.762, 4.266]], "O": [[5.617, 10.18, 2.775], [8.849, 9.264, 6.874], [10.293, 10.236, 4.679], [3.496, 7.8, 9.626], [6.813, 3.996, 0.247], [3.424, 1.726, 3.523], [9.983, 4.751, 4.409], [8.945, 2.515, 5.141], [4.744, 5.6, 8.97], [1.307, 2.216, 0.342], [3.804, 7.713, 6.969], [4.107, 4.669, 3.217], [2.08, 4.015, 4.839], [8.419, 2.931, 2.591], [1.706, 3.239, 8.025], [10.08, 5.18, 2.005], [7.262, 1.213, 8.077], [6.272, 8.802, 4.978], [6.002, 8.938, 10.464], [2.351, 6.507, 1.906], [5.133, 6.197, 4.975], [0.428, 2.124, 3.639], [6.561, 6.95, 6.97], [7.03, 1.071, 0.712], [1.811, 0.408, 9.189], [7.417, 0.489, 4.229], [6.02, 2.044, 5.937], [2.247, 5.681, 8.492], [0.61, 5.272, 6.648], [9.739, 3.265, 7.528], [0.29, 7.534, 3.147], [1.306, 10.362, 2.518], [9.71, 1.219, 1.315], [8.746, 9.625, 9.883], [4.36, 4.464, 6.495], [4.219, 9.887, 8.651], [1.23, 8.993, 0.178], [7.261, 4.382, 5.488], [4.223, 7.827, 3.192], [8.659, 7.289, 0.763], [2.489, 9.307, 4.455], [4.414, 0.029, 5.63], [0.446, 8.083, 5.885], [9.736, 6.771, 8.433], [1.334, 8.681, 8.025], [5.647, 2.583, 2.522], [4.504, 2.153, 8.413], [1.186, 1.222, 6.17], [6.767, 4.345, 7.905], [8.541, 9.79, 2.368], [0.818, 6.229, 10.354], [3.453, 9.502, 1.17], [3.495, 4.08, 0.053], [9.83, 0.604, 8.136], [1.729, 3.849, 2.17], [2.506, 6.48, 4.884], [3.8, 1.403, 0.771], [10.04, 3.586, 10.032], [5.166, 6.389, 0.988], [6.568, 9.351, 7.695], [6.871, 6.757, 9.551], [6.878, 7.746, 2.42], [8.494, 7.96, 4.46], [7.428, 5.324, 3.115]], "Zr": [[1.234, 5.406, 3.355], [3.049, 6.102, 10.519], [2.364, 8.441, 2.528], [4.292, 8.408, 5.135], [5.45, 1.243, 4.204], [7.74, 2.863, 6.912], [8.841, 6.696, 2.652], [1.816, 6.927, 6.81], [10.171, 7.839, 10.026], [5.29, 0.634, 7.455], [0.186, 5.071, 8.673], [3.648, 3.897, 8.352]]}}, "run_times": ["melt and quench on the learned potential PET-MAD-S 1.6 (with VASP's single points, to correct its pressure), 6 runs (96 to 104 atoms): 4,998 to 7,477 s each on 4 vCPUs (AMD EPYC).", "r²SCAN+rVV10 relaxation in VASP, 6 runs (96 to 104 atoms): 308 to 840 s each on 16 vCPUs (AMD EPYC, Intel Xeon).", "r²SCAN response to a field in VASP, 4 runs (96 to 104 atoms): 979 to 2,296 s each on 16 vCPUs (AMD EPYC, Intel Xeon).", "r²SCAN+rVV10 force constants in VASP, 4 runs (96 to 104 atoms): 503 to 751 s each on 16 vCPUs (AMD EPYC, Intel Xeon).", "r²SCAN+rVV10 elastic constants in VASP, 6 runs (96 to 104 atoms): 718 to 1,347 s each on 16 vCPUs (AMD EPYC, Intel Xeon).", "HSE06 levels in VASP, 4 runs (96 to 104 atoms): 165 to 339 s each on 16 vCPUs (AMD EPYC, Intel Xeon).", "r²SCAN optical spectrum in VASP, 4 runs (96 to 104 atoms): 488 to 2,161 s each on 16 vCPUs (AMD EPYC)."]}